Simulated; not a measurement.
{"step": "C2H5* → C2H4* + H*", "face": "C49-TiSi₂(021)", "about": "Part of a network of reactions for the thermal atomic layer deposition of TiSi2 on itself. The slab was cut from the crystal at rev-vdW-DF2's lattice (a = 3.537, b = 13.585, c = 3.572 Å), and is 8.6 Å thick, with its lowest 56% of atoms held and Si outermost. In rev-vdW-DF2 it had the lowest surface energy, by only 0.1%, of 34 endings of 9 low-index faces that aren't polar, each in its smallest cell, at chemical potentials midway between those of the film's equilibria with its two neighbouring solids. In rev-vdW-DF2's tests of this slab with Cl, CO and an adatom, a finer k-mesh than the energies' moved an energy of adsorption by up to 0.010 eV (0.7%), a wider cell (where the site was the same) by 0.01 eV (0.8%), and more held layers by 0.04 eV (3.3%), where the percentages are of those energies' mean size. By rev-vdW-DF2's static energies this ending would take up more Si even at the film's Si-poor limit, so a lone fragment here binds to a face that would probably be partly covered. The solid TiSi2 of a cycle's reactions is the usual form, against which this one's static energy is -0.015 eV an atom in rev-vdW-DF2. The film is taken to be this form of the crystal, though it may grow in another, or be amorphous.", "method": "Plane-wave PAW DFT in our DFT code. rev-vdW-DF2 made the structures and vibrations, from starts that learned potentials proposed, and r²SCAN+rVV10, optB88-vdW and RPBE are single points on those structures. optB88-vdW is close kin to rev-vdW-DF2, so their agreement shows little, and RPBE has no dispersion, so it binds large fragments too weakly. A star marks what is adsorbed. Each fragment is alone in its cell on a clean face, where a film that grows is crowded and rough. Energies are electronic, with no zero-point energy unless they say so. The slab is Ti30Si60, with its lowest 50 atoms held, in a cell of 1.36 nm² by 25 Å, with a dipole correction. Its k-mesh is 2×2 shifted for structures and 3×3 for energies, which are extrapolated from a Gaussian smearing of 0.2 eV. Each energy had a search for lower electronic states. rev-vdW-DF2's also tested for a magnet, and the other methods have spin only where it found one. Wavenumbers are with the slab held still, so by the reduced mass the stretch of a bond to one of its atoms is too low, by up to about half where that atom is much the lighter. Reactants and products are each at their lowest found, and apart, from runs that aren't among those timed here. Atoms count as bonded within 1.22 times the sum of their covalent radii plus 0.1 Å, and hollows of different stacking aren't told apart.", "search": "The learned potential PET-MAD began 18 scans and 40 guesses with the bonds half made, and refined the lowest, which it also tried at 24 other places. Another learned potential climbed from 32 copies of the lowest tops. DFT tried 2 of the lowest paths, and a lower one may exist. Moves between sites and conformers are taken to be faster than the step. One calculator jumped between all these structures, which is the likely cause of any warning on its trajectory's energy.", "known_errors": ["Against 15 barriers of small molecules on Ru, Rh, Ir and NiAl, derived from measurements (three are those of functionals that match molecular beams, one of them RPBE), the mean absolute error was 0.41 eV (46% of the mean size) in rev-vdW-DF2, 0.50 (55%) in r²SCAN+rVV10, 0.35 (39%) in optB88-vdW and 0.16 (18%) in RPBE. On average rev-vdW-DF2 put the 7 from the gas 0.56 eV (77%) too low, the 5 splittings on the surface 0.29 eV (31%) too low and the 3 recombinations 0.28 eV (22%) too high. In rev-vdW-DF2, 29 differences between them of over 0.2 eV (0.87 on average) were 58% off, and 86% had the right sign. So rev-vdW-DF2 missed our pass mark (0.2 eV and 25%, with differences under 50% off and 85% right in sign). RPBE met it. Trends between faces are barely tested. No measured case had a halogen, a precursor or a large ligand, or was on Mo or a silicide.", "A random 162 steps were searched again on PET-MAD alone, about three times as hard and from another seed. In rev-vdW-DF2 its top was over 0.1 eV lower (about 14% of a typical barrier) in 24, and that much higher in 11. Only 10 of the lower ones were converged saddles that lead to the products, and those were at most 0.5 eV lower.", "As a test of the program alone, VASP made r²SCAN+rVV10 single points on the same structures for 1099 steps of smaller fragments without spin. Its barriers differed from our DFT code's by a mean 0.004 eV (0.6% of their mean size), and by at most 0.03."], "outcome": "The top is a saddle that was converged on DFT's forces, with a negative curvature along its mode. DFT relaxations from its two sides gave the structures before and after it. Those could stop at 0.05 eV/Å, so either may be a shelf and no true minimum.", "top_above_the_reactants_eV": {"rev-vdW-DF2": 1.59, "r²SCAN+rVV10": 1.71, "optB88-vdW": 1.63, "RPBE": 1.77, "range": "0.18 eV, 11% of their mean size (0.12 eV without RPBE)"}, "reaction_energy_eV": {"rev-vdW-DF2": 0.37, "r²SCAN+rVV10": 0.28, "optB88-vdW": 0.41, "RPBE": 0.5, "range": "0.22 eV, 56% of their mean size (0.13 eV without RPBE)", "signs": "agree"}, "rates": {"about": "By transition-state theory, at kT/h over the highest in free energy of the top and the two sides, with no tunnelling, diffusion or count of equivalent paths. Where two fragments meet, a constant is per site, and is to be multiplied by both coverages. The adsorbate's atoms vibrate harmonically on a rigid slab, with imaginary modes and those under 50 cm⁻¹ raised to that, which understates the entropy of what is loosely bound.", "°C": [200, 300, 400], "forward": {"rev-vdW-DF2_zero_point_change_to_the_top_eV": -0.17, "rev-vdW-DF2_prefactor_over_the_top_at_300_°C_per_s": "2.2e+12", "log10_rate_constant_per_s": {"rev-vdW-DF2": [-2.9, -0.2, 1.7], "r²SCAN+rVV10": [-4.1, -1.2, 0.8], "optB88-vdW": [-3.3, -0.5, 1.4], "RPBE": [-4.7, -1.7, 0.4], "range": [1.8, 1.5, 1.3], "range_without_RPBE": [1.2, 1.0, 0.9]}}, "backward": {"rev-vdW-DF2_zero_point_change_to_the_top_eV": -0.04, "rev-vdW-DF2_prefactor_over_the_top_at_300_°C_per_s": "7.2e+12", "log10_rate_constant_per_s": {"rev-vdW-DF2": [0.2, 2.4, 4.0], "r²SCAN+rVV10": [-1.9, 0.7, 2.5], "optB88-vdW": [0.2, 2.5, 4.0], "RPBE": [-0.2, 2.1, 3.7], "range": [2.1, 1.8, 1.5], "range_without_RPBE": [2.1, 1.8, 1.5]}}}, "in_rev-vdW-DF2": {"apart": {"C2H5*": "C to 1 Si; H to 1 Ti", "C2H4*": "C to 1 Si (×2)", "H*": "H to 1 Si"}, "along_the_path": {"before": {"eV_against_the_top_on_the_structures_mesh": -1.38, "parting_C4–H5_Å": 1.11, "bonded": "C to 1 Si"}, "top": {"eV_against_the_top_on_the_structures_mesh": 0.0, "parting_C4–H5_Å": 1.75, "bonded": "C to 1 Si; C to 1 Ti; H to 1 Si and 1 Ti"}, "after": {"eV_against_the_top_on_the_structures_mesh": -0.16, "parting_C4–H5_Å": 2.46, "bonded": "C to 1 Si; C to 1 Ti; H to 1 Si and 1 Ti"}}, "at_the_top": {"bonds_to_the_slab_Å": {"C1–Si(s)": [1.9], "C4–Ti(s)": [2.41], "H5–Si(s)": [1.68], "H5–Ti(s)": [1.9]}, "own_bonds_Å": {"C1–H2": 1.1, "C1–H3": 1.1, "C1–C4": 1.52, "C4–H6": 1.1, "C4–H7": 1.1}, "bader_charge_e": -1.34, "bader_charges_e": {"C1": -0.64, "H2": 0.01, "H3": 0.02, "C4": -0.29, "H5": -0.43, "H6": -0.0, "H7": 0.0}, "work_function_eV": {"clean": 4.95, "with_it": 4.74}, "d_band_centre_of_the_bonded_atoms_when_clean_eV": 1.01, "largest_move_of_a_slab_atom_Å": 0.31, "wavenumbers_cm-1": "509i 131 150 204 383 474 561 686 847 977 998 1030 1108 1182 1360 1374 1388 2899 2927 2959 2989", "structure_Å": "C1 0.00 0.00 1.39; H2 -0.17 -0.77 2.16; H3 -0.74 0.80 1.54; C4 1.42 0.53 1.35; H5 2.87 0.74 0.40; H6 2.11 -0.25 1.68; H7 1.58 1.42 1.99; Si(s) -0.32 -0.69 -0.36; Ti(s) 1.63 1.42 -0.88; Si(s) 4.18 1.70 0.00"}}, "run_times": ["a search for a fragment's poses with the learned potential PET-MAD (97 atoms): 186 s on 16 vCPUs (Intel Xeon).", "a search for a step's saddles with the learned potential PET-MAD (97 atoms): 1,317 s on 16 vCPUs (AMD EPYC).", "rev-vdW-DF2 search for a saddle and its ends in our DFT code, with the learned potential PET-MAD choosing the steps (97 atoms): 1,553 s on 16 vCPUs (Intel Xeon).", "rev-vdW-DF2 relaxation of a slab in our DFT code (90 atoms): 52 s on 16 vCPUs (Intel Xeon).", "rev-vdW-DF2 single point on a slab in our DFT code, with a search for lower electronic states, 3 runs (90 to 97 atoms): 31 to 375 s each on 16 vCPUs (AMD EPYC, Intel Xeon).", "r²SCAN+rVV10 single point on a slab in our DFT code, with a search for lower electronic states, 2 runs (90 to 97 atoms): 119 to 127 s each on 16 vCPUs (AMD EPYC).", "optB88-vdW single point on a slab in our DFT code, with a search for lower electronic states, 2 runs (90 to 97 atoms): 33 to 98 s each on 16 vCPUs (AMD EPYC, Intel Xeon).", "RPBE single point on a slab in our DFT code, with a search for lower electronic states, 2 runs (90 to 97 atoms): 44 to 79 s each on 16 vCPUs (AMD EPYC, Intel Xeon).", "searches for saddles and their ends with a learned potential, and not DFT (97 atoms): 21 s on one shared H100.", "rev-vdW-DF2 force constants of an adsorbate by finite differences in our DFT code, 2 runs (97 atoms): 486 to 781 s each on 16 vCPUs (AMD EPYC, Intel Xeon)."]}